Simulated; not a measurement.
{"formula": "ZrMn6Si6", "space_group": "P6/mmm", "property": "magnetic ground state among collinear orders", "method": {"name": "r²SCAN", "program": "dft", "known_error": "On metals of V to Ni other than oxides and halides in our tests, it told rightly whether a magnet has a net moment or is an antiferromagnet in 82 of 96, made strong magnets' net moments 14% too large on average, and gave moments to 13 of 22 that have no magnetic order. Its competing phases and elements may have used any of our builds. Put on one zero, their energies agreed within 0.13 meV per atom in nine of ten, but about one magnetic run in fifty ended in another state."}, "notes": ["The moments are spins alone, and a site's is that within a sphere whose radius is about 0.4 of its atom's shortest bond.", "A label such as Si2 counts that element's sites, in the structure's order.", "Plain r²SCAN's moments in the antiferromagnetic metals that we tested were about right where the measured ones are large, but 1 to 2 μB too high where those are about 2 μB or less. Plain r²SCAN also gives moments, small or large, to many metals that have no magnetic order."], "caution": "Some of these results are doubtful; see the notes after them.", "values": {"magnetic_order": "antiferromagnetic", "kind_of_order_is_decided_in_this_method": true, "net_moment_μB_per_formula_unit": 0.0, "site_moments_μB": {"Mn": [2.22, -2.22], "Si2": [0.12, -0.12], "Si3": [0.11, -0.11]}, "list_of_orders": [{"order": "the ground state's order (spins opposed in none of the Mn–Mn pairs at 2.49 Å, none at 3.93 Å and all at 3.95 Å)", "energy_meV_per_magnetic_atom": -22}, {"order": "parallel spins", "energy_meV_per_magnetic_atom": 0}, {"order": "spins opposed in none of the Mn–Mn pairs at 2.49 Å, all at 3.93 Å and none at 3.95 Å", "energy_meV_per_magnetic_atom": 28}, {"order": "spins opposed in none of the Mn–Mn pairs at 2.49 Å, all at 3.93 Å and all at 3.95 Å", "energy_meV_per_magnetic_atom": 34}, {"order": "spins opposed in all of the Mn–Mn pairs at 2.49 Å, all at 3.93 Å and all at 3.95 Å (2.5 μB on only 2/3 of the Mn)", "energy_meV_per_magnetic_atom": 187}]}, "structure": {"cell": {"a": 4.973, "c": 7.876}, "sites": [["Zr", "1a", 0, 0, 0], ["Mn", "6i", 0.5, 0, 0.2499], ["Si", "2c", "1/3", "2/3", 0], ["Si", "2d", "1/3", "2/3", 0.5], ["Si", "2e", 0, 0, 0.3458]], "relaxed_in": "r²SCAN", "starting_structure": "a calculated one, made by putting other elements into a structure from the Materials Project or the Crystallography Open Database and relaxing it with the learned potential PET-OMat"}, "ground_state": {"method": "r²SCAN", "program": "dft", "energy_above_hull_meV_per_atom": 3}, "notes_on_the_results": {"notes": ["By their coarse meshes of k-points, the list's energies can be several meV off.", "Spins are parallel out to 2.49 Å, and opposed in half of the Mn–Mn pairs at 3.94 Å and in none at 4.31 Å. The spins form (001) layers 3.9 Å apart, two up and two down.", "This is the lowest state found from 19 collinear starts. The list's distances and energies, per Mn, are from rougher runs with fewer k-points, on the structure relaxed from parallel spins. With the two compared states relaxed and with the full k-points, this state lies 21 meV per Mn below parallel spins. The list leaves out further states, from +112 up."]}}